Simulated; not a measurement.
{"formula": "BiNi2Te2", "space_group": "R-3m", "property": "electric field gradients and quadrupole couplings", "method": {"name": "r²SCAN+rVV10", "program": "our DFT code", "known_error": "In our tests on 74 crystals, 83 quadrupole couplings of various elements lay typically 10% from the measured ones, and within 25% four times in five, though small ones can be far off."}, "notes": ["The gradients are for atoms at rest. Vzz is the tensor's principal value of largest size. A coupling is the size of eQVzz/h, for the isotope's tabulated quadrupole moment Q (Stone, IAEA, INDC(NDS)-0833, 2021, and for Bi arXiv:2503.19488). The gradients are calculated with harder PAW data than usual, which can change the gradients at elements other than Bi by about a tenth.", "Spin–orbit coupling is left out, which can move the gradients at and beside Bi and Te. In our tests it moved some heavy elements' by next to nothing, and Bi's in Bi₂Se₃ by over half.", "The gradient at Ni is less sure than the known error says. In our repeats of gradients over 0.3 × 10²¹ V/m² that passed our other checks, our DFT code's and VASP's sizes differed by over a quarter at 17 of 48 sites of Ni and 12 of 44 of Ir, against 4% of all others."], "caution": "Some of these results are doubtful; see the notes after them.", "values": {"sites": {"Bi": {"Vzz_1e21_V_per_m2": 21.1, "asymmetry": 0.0, "Vzz_axis": "along c", "isotope": "209Bi", "quadrupole_coupling_size_MHz": 215, "highest_NQR_line_MHz": 35.8}, "Ni": {"Vzz_1e21_V_per_m2": 0.55, "asymmetry": 0.0, "isotope": "61Ni", "quadrupole_coupling_size_MHz": 2.15, "highest_NQR_line_MHz": 1.07}, "Te": {"Vzz_1e21_V_per_m2": -2.21, "asymmetry": 0.0}}}, "structure": {"cell": {"a": 3.86, "c": 25.459}, "sites": [["Bi", "3a", 0, 0, 0], ["Ni", "6c", 0, 0, 0.4012], ["Te", "6c", 0, 0, 0.2229]], "relaxed_in": "r²SCAN+rVV10", "starting_structure": "a calculated one from the Alexandria database"}, "ground_state": {"method": "r²SCAN+rVV10", "program": "our DFT code", "energy_above_hull_meV_per_atom": 117, "magnetic_order": "none"}, "notes_on_the_results": {"notes": ["By Löwdin's projections, Bi's p orbital along the axis of Vzz holds 1.04 electrons, and the two across it 1.13 each on average. These counts move charge from anions to cations, so they compare only between sites with like neighbours, and to about 0.03 electron. In our tests an imbalance of under 0.2 electron followed the gradient poorly.", "At Ni and Te, a coarser mesh of k-points may change the gradient by up to a quarter, or by 0.04 × 10²¹ V/m² where it is small.", "The remaining notes are on the crystal's structure and ground state.", "Another structure of this formula, one built by analogy with a form of Ni₂SbTe₂, in space group P6_3/mmc, lies 108 meV per atom below the crystal."]}, "run_times": {"this_property": ["Our DFT code, r²SCAN+rVV10 single point with electric field gradients, 2 runs (5 atoms, 800 eV cutoff): 24 s (2,646 k-points) and 72 s (4,624 k-points) on 16 vCPUs (Intel Xeon).", "Our DFT code, r²SCAN+rVV10 single point (5 atoms, 968 k-points): 42 s on 4 vCPUs (Intel Xeon).", "Together these used 28 vCPU-minutes."]}}